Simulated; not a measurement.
{"formula": "YZr2Ru3", "space_group": "P4/mmm", "property": "relaxed structure and formation energy", "method": {"name": "r²SCAN", "program": "dft", "known_error": "On alloys and other crystals with few anions or none in our tests, it missed measured formation enthalpies by 0.05 eV per atom and volumes by 1.5% on average. Its competing phases and elements may have used one too. Put on one zero, their energies agreed within 0.13 meV per atom in nine of ten, but about one magnetic run in fifty ended in another state."}, "notes": ["A learned potential took the relaxation's first steps, and DFT finished it. No distortion of lower symmetry was looked for, except any that an order of spins or orbitals brings, so the crystal may be unstable against one.", "The hull is built from a list of measured and predicted phases of these elements, in the same method. Most of those were relaxed by a learned potential and then loosely by DFT, which in a few left the potential's cell as it was.", "In our tests the cohesive energies of 22 transition metals missed by 0.4 eV per atom on average, and a compound carries its elements' errors in proportion.", "The states at the Fermi level are averaged over about 0.1 eV.", "A label such as Ru1 counts that element's sites, in the structure's order.", "Our list of phases has no other structure of this formula, so none was compared."], "structure": {"cell": {"a": 3.291, "c": 10.005}, "sites": [["Y", "1a", 0, 0, 0], ["Zr", "2g", 0, 0, 0.3356], ["Ru", "1d", 0.5, 0.5, 0.5], ["Ru", "2h", 0.5, 0.5, 0.184]], "relaxed_in": "r²SCAN", "before_relaxation": {"source": "a calculated one from the Open Quantum Materials Database", "space_group": "P4/mmm", "cell": {"a": 3.308, "c": 10.047}, "sites": [["Y", "1a", 0, 0, 0], ["Zr", "2g", 0, 0, 0.3356], ["Ru", "1d", 0.5, 0.5, 0.5], ["Ru", "2h", 0.5, 0.5, 0.1833]]}}, "values": {"formation_energy_eV_per_atom": -0.618, "energy_above_hull_meV_per_atom": 0, "cohesive_energy_eV_per_atom": 6.35, "band_gap_eV": 0.0, "states_at_fermi_level_per_eV_per_atom": 0.31, "unenhanced_sommerfeld_coefficient_mJ_per_K2_per_mol_of_atoms": 0.72, "density_g_per_cm3": 8.8, "volume_Å3_per_atom": 18.06, "magnetic_order": "none", "dimensions_of_bonding": 3, "is_polar": false, "nearest_neighbours_Å": {"Zr–Ru": 2.78, "Y–Ru": 2.97}, "neighbours": {"Y": "8 Ru at 2.97 Å, 4 Y at 3.29 Å and 2 Zr at 3.36 Å", "Zr": "8 Ru (4 at 2.78 and 4 at 2.85 Å), 5 Zr at 3.29 Å and 1 Y at 3.36 Å", "Ru1": "8 Zr at 2.85 Å and 6 Ru (2 at 3.16 and 4 at 3.29 Å)", "Ru2": "4 Zr at 2.78 Å, 4 Y at 2.97 Å and 5 Ru (1 at 3.16 and 4 at 3.29 Å)"}, "lowest_mixture_of_other_formulas": [{"formula": "YZr4Ru5", "space_group": "P4/mmm", "share_of_atoms": 0.556, "formation_energy_eV_per_atom": -0.663, "structure_is_from": "OQMD"}, {"formula": "YZrRu2", "space_group": "P4/mmm", "share_of_atoms": 0.444, "formation_energy_eV_per_atom": -0.547, "structure_is_from": "OQMD"}], "energy_above_that_mixture_meV_per_atom": -6}, "notes_on_the_results": {"notes": ["The formation energy is relative to hcp Y (ferromagnetic in r²SCAN, unlike the real metal; the moments lower it by about 40 meV per atom), ω-Zr (lower in r²SCAN than its usual form) and hcp Ru.", "The relaxed crystal is itself among the listed phases, one from OQMD.", "No lower state came from starting with parallel spins."]}, "run_times": {"relaxation_and_ground_state": ["The learned potential PET-MAD, first guess at the structure, which DFT may not use (6 atoms): 11 s on 4 vCPUs (Intel Xeon).", "r²SCAN single point, 5 runs (6 atoms): from 10 s (288 k-points, light settings) to 19 s (288 k-points, spin-polarised, light settings) on 4 vCPUs (AMD EPYC), summing to 71 s.", "r²SCAN relaxation (6 atoms, 384 k-points, 6 steps): 16 s on 4 vCPUs (AMD EPYC).", "r²SCAN single point with band energies (6 atoms, 392 k-points, bands at 205 k-points): 25 s on 4 vCPUs (AMD EPYC).", "Together these used 8.2 vCPU-minutes."]}}